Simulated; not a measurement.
{"formula": "YAu5", "space_group": "P-62m", "property": "orbital make-up of the electronic states", "method": {"name": "r²SCAN, with Löwdin's projections of the states", "program": "our DFT code", "known_error": "In our tests on 61 crystals, our DFT code and VASP agreed within 0.05 eV on a centre and 1 point on a share nine times in ten, but another choice of orbitals often changes a share by 10 to 60% of itself, and typically moves a centre by 0.1 eV, or by 0.3 for an early metal's d and 0.7 for a metal's p."}, "notes": ["Our DFT code projects the states on free atoms' orbitals, made orthogonal by Löwdin's method, and our own script averages over energy, so counts and shares are approximate.", "A shell's centre is the mean energy of the middle 80% of its filled states, over all its element's atoms, and its marks are the means around their 10% and 90% points. Its count includes its share of the bonds, so a formally empty shell has one too.", "Energies are from the Fermi level, and states are counted down to −12 eV, or −17 for Y 4d. A shell may have gaps between its marks, so its centre is a mean and needn't be a level. Weight in a distant band can pull a mark far out, and the centre too.", "Densities of states are of both spins, and are converged to about 5%, except beside narrow peaks and in dips. Those at the Fermi level are averaged over about 0.1 eV, so beside a steep edge they take in its tail.", "The d shell of Y is wide enough to take in part of the neighbours' states, so its weight in the filled states and at the Fermi level can be too high.", "These states are calculated without spin–orbit coupling, which would split Au 5d."], "caution": "Some of these results are doubtful; see the notes after them.", "values": {"filled_shells": {"Y 4d": {"electrons_per_atom": 2.3, "centre_eV": -3.45, "lower_mark_eV": -6.6, "upper_mark_eV": -0.3}, "Au 5d": {"electrons_per_atom": 9.7, "centre_eV": -4.59, "lower_mark_eV": -6.2, "upper_mark_eV": -2.9}}, "states_at_the_fermi_level_per_eV_per_atom": 0.46, "mean_states_per_eV_per_atom_in_ranges_from_the_fermi_level": {"−1.5 to 0 eV": 0.31, "−0.3 to 0 eV": 0.37, "0 to 0.3 eV": 0.45, "0 to 1.5 eV": 0.36}, "shares_at_the_fermi_level_percent": {"Y 4d": 41, "Au 5d": 15, "the rest": 44}, "states_at_the_fermi_level_per_eV_per_atom_of_its_element": {"Y 4d": 1.16, "Au 5d": 0.083}}, "structure": {"cell": {"a": 5.146, "c": 4.99}, "sites": [["Y", "1a", 0, 0, 0], ["Au", "2c", "1/3", "2/3", 0], ["Au", "3g", 0.3361, 0, 0.5]], "relaxed_in": "r²SCAN", "starting_structure": "a calculated one from the Alexandria database"}, "ground_state": {"method": "r²SCAN", "program": "our DFT code", "energy_above_hull_meV_per_atom": 71, "magnetic_order": "none"}, "notes_on_the_results": {"notes": ["Within 1.5 eV of the Fermi level the density of states, per eV and atom and averaged over about 0.1 eV, is highest (0.62) at +0.40 eV. It stays above half of that from −0.28 to +0.78 eV. Within 1.5 eV of the Fermi level it is lowest (0.19) at +1.45 eV.", "The rest of the states lies in shells that aren't named, such as most elements' outer s, or in no orbital, as between the atoms. At the Fermi level it is so large that the named shells are a poor description. Most metals' empty p shells aren't projected on, so their neighbours' counts and shares take in part of that weight."]}, "run_times": {"this_property": ["Our DFT code, r²SCAN single point with density of states (6 atoms, 448 k-points, 2,925-point k-mesh for the density of states): 83 s on 4 vCPUs (Intel Xeon)."]}}